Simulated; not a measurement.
{"formula": "Li4AgU3S8", "space_group": "R-3m", "property": "magnetic ground state among collinear orders", "method": {"name": "r²SCAN", "program": "dft", "known_error": "On compounds of Ce, Yb and the actinides in our tests, it told rightly whether a magnet has a net moment or is an antiferromagnet in 29 of 41, and gave moments to 30 of 43 that have no magnetic order. Its competing phases and elements may have used any of our builds. Put on one zero, their energies agreed within 0.13 meV per atom in nine of ten, but about one magnetic run in fifty ended in another state."}, "notes": ["The moments are spins alone, and a site's is that within a sphere whose radius is about 0.4 of its atom's shortest bond.", "A label such as S1 counts that element's sites, in the structure's order.", "The values with spin–orbit coupling rest on a further run, with no atom moved and the spins started along c. All the others leave it out. A small change in an actinide's spin doesn't show that the coupling matters little.", "The polarisation is averaged over about 0.1 eV.", "A partly filled 5f shell has several states in r²SCAN, and a calculation can end in one that is up to 0.1 eV per atom above the lowest, with another gap and another ranking of the magnetic orders.", "The moments on uranium are the spins alone, without the orbital moment, which opposes the spin and is usually as large or larger. The real moments on uranium, and their order, may be quite different, or they may vanish.", "r²SCAN can give a metal moments that are too large, or that the real one lacks, and can choose the wrong order."], "caution": "Some of these results are doubtful; see the notes after them.", "structure": {"cell": {"a": 7.858, "c": 18.528}, "sites": [["Li", "3a", 0, 0, 0], ["Li", "9e", 0.5, 0, 0], ["Ag", "3b", 0, 0, 0.5], ["U", "9d", 0.5, 0, 0.5], ["S", "6c", 0, 0, 0.2516], ["S", "18h", 0.1616, 0.8384, 0.083]], "relaxed_in": "r²SCAN", "starting_structure": "a calculated one from the Alexandria database"}, "values": {"magnetic_order": "ferromagnetic", "kind_of_order_is_decided_in_this_method": false, "net_moment_μB_per_formula_unit": 7.0, "magnetisation_T": 0.25, "site_moments_μB": {"U": 2.13, "S1": -0.05, "S2": -0.06}, "spin_polarisation_at_fermi_level_percent": 100, "whole_band_gap_of_the_insulating_spin_eV": 2.05, "with_spin_orbit": {"sizes_of_spin_moments_μB": {"U": 2.0}, "net_spin_moment_μB_per_formula_unit": 6.66}, "without_it_on_the_same_k_points": {"sizes_of_spin_moments_μB": {"U": 2.13}, "net_spin_moment_μB_per_formula_unit": 7.0}, "list_of_orders": [{"order": "parallel spins", "energy_meV_per_magnetic_atom": 0}, {"order": "spins opposed in none of the U–U pairs at 3.93 Å and all at 6.58 Å", "energy_meV_per_magnetic_atom": 3.2}, {"order": "spins opposed in 1/3 of the U–U pairs at 3.93 Å and 1/3 at 6.58 Å", "energy_meV_per_magnetic_atom": 66}, {"order": "spins opposed in 1/3 of the U–U pairs at 3.93 Å and 1/6 at 6.58 Å", "energy_meV_per_magnetic_atom": 68}]}, "ground_state": {"method": "r²SCAN", "program": "dft", "energy_above_hull_meV_per_atom": 49}, "notes_on_the_results": {"notes": ["By their coarse meshes of k-points, the list's energies can be several meV off.", "The magnetic order is undecided, since the lowest states are too close to rank with confidence. One of them has opposed spins and no net moment, and the values are for another.", "This is the lowest state found from nine collinear starts. The list's distances and energies, per U, are from rougher runs with fewer k-points, on the structure relaxed from parallel spins. With the full k-points, and relaxed only where that promised a gain, the best other state lies 2.4 meV per U higher. The list leaves out further states, from +88 up.", "It is a half-metal, with its gap in the minority spin. r²SCAN puts the filled 5f levels of uranium too high and the empty ones too low, which can close a gap, and then makes its magnetic order and spin polarisation unreliable."]}}